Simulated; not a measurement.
{"formula": "WMo3S8", "space_group": "P-6m2", "property": "refractive index and optical absorption", "method": {"name": "r²SCAN+rVV10 by independent particles, moved to HSE06's gap, without excitons, local fields, phonons or spin–orbit coupling", "program": "dft", "known_error": "In our tests on 54 crystals with direct gaps over 1.2 eV, it missed the refractive index measured below the gap by 3% on average, while Abbe numbers were about a quarter too high, and absorption near the edge was often only half the measured."}, "notes": ["Local fields would lower the index and the absorption most for light polarised perpendicular to its layers. In our tests on four layered semiconductors, that index less the one within the layers was 0.2 to 0.6 too high, so a large birefringence may be half the real one, and a small one many times too small or of the wrong sign. If p, d or f levels of W form a band edge, spin–orbit coupling mixes them, which can brighten a weak or forbidden transition, though not one that parity forbids, and can shrink the spread between polarisations.", "The onsets share the error of HSE06's gap. In our tests on 150 semiconductors to which it gave 1 to 4 eV, HSE06 missed the measured gap by 0.3 eV on average, and was up to about 1 eV too narrow in ionic ones."], "caution": "Some of these results are doubtful; see the notes after them.", "structure": {"cell": {"a": 3.172, "c": 24.897}, "sites": [["W", "1a", 0, 0, 0], ["Mo", "1b", 0, 0, 0.5], ["Mo", "2h", "1/3", "2/3", 0.2503], ["S", "2g", 0, 0, 0.1878], ["S", "2g", 0, 0, 0.3128], ["S", "2h", "1/3", "2/3", 0.0627], ["S", "2h", "1/3", "2/3", 0.4375]], "relaxed_in": "r²SCAN+rVV10", "starting_structure": "a calculated one from the Alexandria database"}, "values": {"refractive_index_at_long_wavelengths": 3.43, "electronic_permittivity": 11.7, "refractive_index_at_589_nm": 4.35, "refractive_index_at_589_nm_by_polarisation": {"across c": 4.85, "along c": 3.1}, "birefringence_at_long_wavelengths": 0.777, "birefringence_at_589_nm": 1.745, "abbe_number": null, "onset_of_direct_absorption_at_1_per_μm_eV": 2.08, "onset_above_band_gap_eV": 0.68, "onset_of_direct_absorption_at_10_per_μm_eV": 2.22, "direct_absorption_at_589_nm_per_μm": 2.7, "efficiency_of_an_ideal_solar_cell_0.5_μm_thick_by_direct_absorption_percent": 13.7}, "ground_state": {"method": "r²SCAN+rVV10", "program": "dft", "energy_above_hull_meV_per_atom": 0, "magnetic_order": "none"}, "notes_on_the_results": {"notes": ["Every transition is moved up by 0.32 eV, which makes the least direct gap 1.92 eV, as in HSE06. The band gap in HSE06 is 1.40 eV, and without phonons nothing is absorbed between the two.", "The transition across r²SCAN+rVV10's least direct gap, at K, is weak: its Kane energy 2|p|²/m is 0.20 eV, as a mean over polarisations (0.31 across c and 0.00 along c). That is summed over the 3 transitions within about 0.03 eV of the lowest. The first transition at that point whose mean Kane energy is 1 eV or more lies 0.21 eV higher.", "Some polarisation reaches 1 per μm at 2.07 eV, and at 2.75 eV all of them do, a spread of 0.68 eV. By axis, it is first reached at 2.07 eV across c and 2.75 eV along c.", "Up to 9 eV, the mean ε₂, smoothed, has peaks of 19 at 3.3 eV and 13 at 6.3 eV.", "Light of 589 nm lies above the direct gap, so the index there is the real part of a complex one, which we haven't tested and which can change fast with the wavelength. The mean index rises by 0.3630 from 656 to 486 nm, for an Abbe number of 9.2, which doesn't count, since the crystal absorbs at or near those wavelengths.", "Sunlight (AM1.5G) offers 32.9 mA/cm² above the band gap of 1.40 eV, of which a film 500 nm thick on a mirror, with no reflection at its front, absorbs 13.8 by direct transitions. With only the radiative loss of a perfect absorber with that gap, a film's efficiency would be 13.7%. With so indirect a gap a real film also absorbs with a phonon's help, as silicon does, and could be far more efficient.", "Spin–orbit coupling, which is left out, narrows the least direct gap by 0.27 eV, and may move the onsets by as much. The absorption at 589 nm could then be much stronger.", "The remaining notes are on the crystal's structure and ground state.", "The crystal's relaxation began in space group P3m1 with 12 atoms in the primitive cell, and ended within 0.03 Å of the higher symmetry of space group P-6m2.", "At its size, the gap in r²SCAN+rVV10 is typically 20 to 40% too narrow, by our tests, and can be under half the real one."]}, "run_times": {"this_property": ["HSE06 single point with band energies (12 atoms, 162 k-points, bands at 1 k-point): 74 s on 16 vCPUs (AMD EPYC).", "r²SCAN+rVV10 single point with independent-particle optics, 2 runs (12 atoms, 162 k-points): 33 s (1 k-point for the optics, 39 empty bands) and 6.0 min (64 empty bands) on 4 vCPUs (AMD EPYC).", "Together these used 46 vCPU-minutes."]}}